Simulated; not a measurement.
{"formula": "Cs2V4O9", "space_group": "I-42d", "property": "Bader charges", "method": {"name": "r²SCAN+U (U = 1 eV on V), with Bader's analysis of the density", "program": "our DFT code", "known_error": "In our tests on over 100 crystals, our DFT code's and VASP's mean charges of an element differed by 0.01 e in the median, and by about 0.3 e at most, in perchlorates, where our DFT code's match a calculation with all the electrons."}, "notes": ["Sites are numbered by element in the order of the structure's list, and are given only where an element's atoms differ by 0.05 e or more.", "A Bader charge is not an oxidation state: in a salt it's usually smaller, and in an alloy it also counts how the atoms share the space.", "Our own script averages the atoms' charges, and gives any maximum of the density on a bond between two like atoms of a non-metal or metalloid to those atoms.", "The remaining notes are on the crystal's structure and ground state.", "r²SCAN+U can choose the wrong magnetic order, or give one to a crystal that really has none.", "A U can give moments to a compound with one d electron that really has none, as it does the metal SrVO₃, and VO₂, whose ions really pair."], "caution": "The crystal's structure or ground state is in some doubt; see the notes after the results.", "values": {"mean_charges_e": {"Cs": 0.9, "V": 2.1, "O": -1.13}, "charges_of_unlike_sites_e": {"O1": -1.26, "O2": -1.23, "O3": -1.0}, "mean_basin_volumes_Å3": {"Cs": 34.8, "V": 8.1, "O": 16.6}}, "structure": {"cell": {"a": 5.731, "c": 30.554}, "sites": [["Cs", "8d", 0.2708, 0.25, 0.125], ["V", "16e", 0.1426, 0.7103, 0.0241], ["O", "4a", 0, 0, 0], ["O", "16e", 0.121, 0.6849, 0.4836], ["O", "16e", 0.2149, 0.7359, 0.1753]], "relaxed_in": "r²SCAN+U (U = 1 eV on V)", "starting_structure": "a calculated one from the Materials Project"}, "ground_state": {"method": "r²SCAN+U", "program": "our DFT code", "energy_above_hull_meV_per_atom": 0, "magnetic_order": "antiferromagnetic", "kind_of_order_is_decided_in_this_method": false}, "notes_on_the_results": {"notes": ["The remaining notes are on the crystal's structure and ground state.", "The magnetic order is undecided, since the lowest states are too close to rank with confidence."]}, "run_times": {"this_property": ["Our DFT code, r²SCAN+U single point with Bader charges (60 atoms, 64 k-points, spin-polarised): 4.5 min on 16 vCPUs (AMD EPYC)."]}}